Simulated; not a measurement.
{"formula": "YbBe2H6", "space_group": "P-1", "property": "band gap", "method": {"name": "HSE06, without phonons or spin–orbit coupling, but for the values that name the coupling", "program": "dft", "known_error": "In our tests on two compounds of divalent ytterbium, HSE06's gap without spin–orbit coupling was 0.3 and 0.85 eV narrower than the measured one."}, "notes": ["The change that spin–orbit coupling makes to the gap is from HSE06 made self-consistent with it.", "HSE06 puts ytterbium's filled 4f levels too high, so a gap that starts from them is too narrow, and far too narrow with the coupling.", "Coordinates of k are in the reciprocal axes of the conventional cell.", "The remaining notes are on the crystal's structure and ground state.", "r²SCAN binds trivalent Yb too weakly, by about 0.6 eV for each Yb atom beyond its usual error, and divalent YbCl₂ by 0.4, in our tests against measurement."], "caution": "The crystal's structure or ground state is in some doubt; see the notes after the results.", "structure": {"cell": {"a": 4.311, "b": 4.037, "c": 5.443, "alpha": 88.42, "beta": 73.26, "gamma": 69.36}, "sites": [["Yb", "1a", 0, 0, 0], ["Be", "2i", 0.4081, 0.371, 0.6537], ["H", "2i", 0.0469, 0.4639, 0.759], ["H", "2i", 0.4316, 0.8333, 0.1756], ["H", "2i", 0.4474, 0.7219, 0.6259]], "relaxed_in": "r²SCAN", "starting_structure": "a calculated one from the Alexandria database"}, "values": {"band_gap_eV": 1.81, "gap_type": "indirect", "valence_top_at": "zone-boundary point k = (0, 0, 0.5)", "conduction_bottom_at": "Γ", "least_direct_gap_eV": 1.88, "least_direct_gap_at": "Γ", "band_gap_with_spin_orbit_eV": 1.31, "least_direct_gap_with_spin_orbit_eV": 1.34}, "ground_state": {"method": "r²SCAN", "program": "dft", "energy_above_hull_meV_per_atom": 77, "band_gap_eV": 0.0, "band_gap_with_spin_orbit_eV": 0.0, "magnetic_order": "none"}, "notes_on_the_results": {"notes": ["The structure was relaxed as a metal's, since r²SCAN leaves it no gap.", "The remaining notes are on the crystal's structure and ground state.", "r²SCAN puts ytterbium's filled 4f states too high, which often closes a gap. In that functional the crystal's electrons nearly fill whole bands, so the real one may well be a semiconductor.", "Spin–orbit coupling takes the ground state's density of states at the Fermi level from 0.05 to 0.97 per eV per atom. So large a change may come from a sharp peak, and is then unreliable."]}, "run_times": {"this_property": ["HSE06 single point with band energies (9 atoms, 192 k-points, bands at 1 k-point): 77 s on 16 vCPUs (Intel Xeon).", "HSE06+SOC single point with band energies (9 atoms, 192 k-points, bands at 1 k-point): 7.7 min on 16 vCPUs (Intel Xeon).", "Together these used 2.4 vCPU-hours."]}}